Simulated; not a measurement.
{"formula": "Ba4SrAu3", "space_group": "Cc", "property": "surface energy and work function", "of": {"face": "(1 0 0)", "terminations": ["Ba, with Au at 1.24 Å beneath it as cut", "Sr, with Au at 1.27 Å beneath it as cut"]}, "method": {"name": "r²SCAN on a slab", "program": "dft", "known_error": "In our r²SCAN tests, work functions were 0.2 eV too low on average and up to 0.7 (37 faces of 16 crystals), and five elements' mean surface energies within 21% of measurement; compounds' are untested."}, "notes": ["The surface stress is rough: in our test on one face of a metal, it went from 0.8 to 1.9 N/m with the mesh and the thickness.", "The cut breaks 2.0 Ba–Au (3.24 Å) and 2.0 Sr–Au (3.16 Å) bonds per nm², for the two new faces together.", "The slab's two sides differ, so its energy and stress are their means, and any pair of numbers is in the order of the terminations.", "The slab is bare and stoichiometric. A learned potential (PET-OMat) chose its cut and starting positions, from which r²SCAN relaxed it, with its middle held. A reconstruction may have been missed, and no other thickness was tried.", "The values leave out spin–orbit coupling."], "caution": "Some of these results are doubtful; see the notes after them.", "values": {"mean_surface_energy_J_per_m2": 0.39, "work_function_eV": [2.26, 2.5], "mean_tensile_surface_stress_averaged_over_directions_N_per_m": 0.1, "outer_atoms_move_out_from_slab_middle_A": [{"Ba": -0.09}, {"Sr": -0.2}]}, "structure": {"cell": {"a": 15.801, "b": 8.164, "c": 12.015, "beta": 112.52}, "sites": [["Ba", "4a", 0, 0.1612, 0], ["Ba", "4a", 0.0933, 0.3248, 0.7013], ["Ba", "4a", 0.1884, 0.164, 0.4066], ["Ba", "4a", 0.2905, 0.3322, 0.102], ["Sr", "4a", 0.3987, 0.1687, 0.8016], ["Au", "4a", 0.0896, 0.4994, 0.449], ["Au", "4a", 0.2057, 0.002, 0.6642], ["Au", "4a", 0.486, 0.4916, 0.7462]], "relaxed_in": "r²SCAN", "starting_structure": "a calculated one from the Alexandria database", "slab": {"atoms": 32, "thickness_A": 14.6, "surface_cell": {"a": 8.16, "b": 12.02, "gamma": 90.0}}}, "ground_state": {"method": "r²SCAN", "program": "dft", "energy_above_hull_meV_per_atom": 16, "magnetic_order": "none"}, "notes_on_the_results": {"notes": ["The atoms of so soft a crystal can stay where the learned potential left them, with forces under the limit, so the outer atoms' moves are unsure.", "Another cut of this face gives 0.43 J/m², as the mean of its two sides."]}, "run_times": {"this_property": ["The learned potential PET-OMat, first guess at the structure, which DFT may not use (16 atoms): 8 s on 4 vCPUs (AMD EPYC).", "The learned potential PET-OMat, screening and relaxations of candidate slabs, 3 runs (at most 112 atoms): from 42 s (1 face) to 6.2 min (18 faces) on 16 vCPUs (AMD EPYC), summing to 7.8 min.", "r²SCAN relaxation in a fixed cell, 5 runs (cell with vacuum): from 1.8 min (32 atoms, 15 k-points, 5 steps) to 16 min (80 atoms, 9 k-points, 7 steps) on 16 vCPUs, summing to 33 min.", "r²SCAN relaxation in a fixed cell (80 atoms, 9 k-points, cell with vacuum, 8 steps): 12 min on 32 vCPUs (Intel Xeon).", "r²SCAN single point, 9 runs: from 67 s (16 atoms, 315 k-points) to 12 min (80 atoms, 16 k-points, cell with vacuum) on 16 vCPUs, summing to 49 min.", "Together these used 30 vCPU-hours.", "These runs were for 6 cuts of its faces together."]}}